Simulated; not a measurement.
{"series": "Ions by the loss of OH from Nb(OH)ₙ, in the gas", "what_changes": "the number of OH ligands, n", "about": "These values are gathered from the members' own records, and the series may have further members that aren't given here. A pair of members is compared in the methods that have both. The methods disagree on it if two put it in opposite orders, each by more than any stated margin, and it's otherwise too close to tell if one is within that margin. Signs are counted likewise. A percentage is null where the mean size is within the margin. Agreement between methods doesn't show that they're right.", "quantities": [{"quantity": "the threshold at 0 K of dissociative attachment, with the electron on what is lost, in eV", "methods_and_checks": ["A threshold is the least energy that an electron has to bring for the parts at rest, with no barrier or resonance calculated, and a negative one means that the step gives out energy. Single points in PySCF, in a triple-zeta basis with diffuse functions (quadruple zeta for CCSD(T)), on ωB97X-D3(BJ) structures, with a shared spin–orbit shift and, unless the value is vertical, zero-point energy. A member may never have been made. Each ion has the lowest form that any start reached. Other isomers weren't searched for, and may lie lower. Thresholds of attachment aren't checked against measurements."], "members": [{"member": "e⁻ + Nb(OH) → Nb + OH⁻", "ωB97M-V": 3.0, "PBE0-D3(BJ)": 3.01, "r²SCAN-D4": 3.03, "B2GP-PLYP-D3(BJ)": 3.04, "CCSD(T)": 3.01}, {"member": "e⁻ + Nb(OH)2 → Nb(OH) + OH⁻", "ωB97M-V": 3.81, "PBE0-D3(BJ)": 3.79, "r²SCAN-D4": 3.77, "B2GP-PLYP-D3(BJ)": 3.93, "CCSD(T)": 3.91}, {"member": "e⁻ + Nb(OH)3 → Nb(OH)2 + OH⁻", "note": "The methods disagree on the spin of Nb(OH)3: the triplet is lower in PBE0-D3(BJ) and r²SCAN-D4, by up to 0.15 eV. The relaxed Nb(OH)3 is taken as the singlet in every method.", "ωB97M-V": 2.91, "PBE0-D3(BJ)": 2.64, "r²SCAN-D4": 2.61, "B2GP-PLYP-D3(BJ)": 2.8, "CCSD(T)": 2.81}, {"member": "e⁻ + Nb(OH)4 → Nb(OH)3 + OH⁻", "note": "The methods disagree on the spin of Nb(OH)3: the triplet is lower in PBE0-D3(BJ) and r²SCAN-D4, by up to 0.15 eV. The relaxed Nb(OH)3 is taken as the singlet in every method.", "ωB97M-V": 2.69, "PBE0-D3(BJ)": 3.0, "r²SCAN-D4": 3.12, "B2GP-PLYP-D3(BJ)": 2.73, "CCSD(T)": 2.62}], "agreement": {"margin": 0.05, "all methods": {"on_each_member's_sign": {"agree": 4, "disagree": 0}, "on_each_pair's_order": {"agree": 4, "disagree": 2}}, "PBE0-D3(BJ) against ωB97M-V": {"on_each_member's_sign": {"agree": 4, "disagree": 0}, "on_each_pair's_order": {"agree": 4, "disagree": 1, "too_close_to_tell": 1}, "mean_difference": 0.0075, "mean_absolute_difference_as_percent_of_the_mean_size": 4.9, "mean_absolute_difference_in_changes_between_members_as_percent_of_their_mean_size": 51.3}, "r²SCAN-D4 against ωB97M-V": {"on_each_member's_sign": {"agree": 4, "disagree": 0}, "on_each_pair's_order": {"agree": 4, "disagree": 2}, "mean_difference": 0.03, "mean_absolute_difference_as_percent_of_the_mean_size": 6.4, "mean_absolute_difference_in_changes_between_members_as_percent_of_their_mean_size": 65.5}, "B2GP-PLYP-D3(BJ) against ωB97M-V": {"on_each_member's_sign": {"agree": 4, "disagree": 0}, "on_each_pair's_order": {"agree": 6, "disagree": 0}, "mean_difference": 0.0225, "mean_absolute_difference_as_percent_of_the_mean_size": 2.5, "mean_absolute_difference_in_changes_between_members_as_percent_of_their_mean_size": 20.0}, "CCSD(T) against ωB97M-V": {"on_each_member's_sign": {"agree": 4, "disagree": 0}, "on_each_pair's_order": {"agree": 6, "disagree": 0}, "mean_difference": -0.015, "mean_absolute_difference_as_percent_of_the_mean_size": 2.3, "mean_absolute_difference_in_changes_between_members_as_percent_of_their_mean_size": 19.7}}}, {"quantity": "the threshold at 0 K of dissociative ionisation, in eV", "methods_and_checks": ["A threshold is the least energy that an electron has to bring for the parts at rest, with no barrier or resonance calculated, and a negative one means that the step gives out energy. Single points in PySCF, in a triple-zeta basis with diffuse functions (quadruple zeta for CCSD(T)), on ωB97X-D3(BJ) structures, with a shared spin–orbit shift and, unless the value is vertical, zero-point energy. A member may never have been made. Each ion has the lowest form that any start reached. Other isomers weren't searched for, and may lie lower. The check that follows covers only the members that are marked as within it. On 16 measured thresholds of dissociative ionisation (of halomethanes, three hydrides and three carbonyls), ωB97M-V is off by a mean of 0.25 eV (2.1%), which passes the limit of 3% that was set beforehand, as do its trends."], "members": [{"member": "e⁻ + Nb(OH) → Nb⁺ + OH + 2 e⁻", "note": "One determinant may give only part of the spin–orbit lowering of the free Nb⁺, so thresholds that produce it may be too high.", "ωB97M-V": 11.29, "PBE0-D3(BJ)": 11.46, "r²SCAN-D4": 11.72, "B2GP-PLYP-D3(BJ)": 11.44, "CCSD(T)": 11.55}, {"member": "e⁻ + Nb(OH)2 → Nb(OH)⁺ + OH + 2 e⁻", "ωB97M-V": 11.98, "PBE0-D3(BJ)": 11.97, "r²SCAN-D4": 12.03, "B2GP-PLYP-D3(BJ)": 12.1, "CCSD(T)": 12.16}, {"member": "e⁻ + Nb(OH)3 → Nb(OH)2⁺ + OH + 2 e⁻", "note": "The methods disagree on the spin of Nb(OH)3: the triplet is lower in PBE0-D3(BJ) and r²SCAN-D4, by up to 0.15 eV. The relaxed Nb(OH)3 is taken as the singlet in every method.", "ωB97M-V": 11.52, "PBE0-D3(BJ)": 11.31, "r²SCAN-D4": 11.56, "B2GP-PLYP-D3(BJ)": 11.58, "CCSD(T)": 11.75}, {"member": "e⁻ + Nb(OH)4 → Nb(OH)3⁺ + OH + 2 e⁻", "ωB97M-V": 10.77, "PBE0-D3(BJ)": 10.7, "r²SCAN-D4": 10.73, "B2GP-PLYP-D3(BJ)": 10.71, "CCSD(T)": 10.76}], "agreement": {"margin": 0.05, "all methods": {"on_each_member's_sign": {"agree": 4, "disagree": 0}, "on_each_pair's_order": {"agree": 5, "disagree": 1}}, "PBE0-D3(BJ) against ωB97M-V": {"on_each_member's_sign": {"agree": 4, "disagree": 0}, "on_each_pair's_order": {"agree": 5, "disagree": 1}, "mean_difference": -0.03, "mean_absolute_difference_as_percent_of_the_mean_size": 1.0, "mean_absolute_difference_in_changes_between_members_as_percent_of_their_mean_size": 31.1}, "r²SCAN-D4 against ωB97M-V": {"on_each_member's_sign": {"agree": 4, "disagree": 0}, "on_each_pair's_order": {"agree": 5, "disagree": 1}, "mean_difference": 0.12, "mean_absolute_difference_as_percent_of_the_mean_size": 1.2, "mean_absolute_difference_in_changes_between_members_as_percent_of_their_mean_size": 36.8}, "B2GP-PLYP-D3(BJ) against ωB97M-V": {"on_each_member's_sign": {"agree": 4, "disagree": 0}, "on_each_pair's_order": {"agree": 6, "disagree": 0}, "mean_difference": 0.0675, "mean_absolute_difference_as_percent_of_the_mean_size": 0.9, "mean_absolute_difference_in_changes_between_members_as_percent_of_their_mean_size": 17.9}, "CCSD(T) against ωB97M-V": {"on_each_member's_sign": {"agree": 4, "disagree": 0}, "on_each_pair's_order": {"agree": 6, "disagree": 0}, "mean_difference": 0.165, "mean_absolute_difference_as_percent_of_the_mean_size": 1.5, "mean_absolute_difference_in_changes_between_members_as_percent_of_their_mean_size": 22.3}}}, {"quantity": "the threshold at 0 K of dissociative attachment, with the electron on what remains, in eV", "methods_and_checks": ["A threshold is the least energy that an electron has to bring for the parts at rest, with no barrier or resonance calculated, and a negative one means that the step gives out energy. Single points in PySCF, in a triple-zeta basis with diffuse functions (quadruple zeta for CCSD(T)), on ωB97X-D3(BJ) structures, with a shared spin–orbit shift and, unless the value is vertical, zero-point energy. A member may never have been made. Each ion has the lowest form that any start reached. Other isomers weren't searched for, and may lie lower. Thresholds of attachment aren't checked against measurements."], "members": [{"member": "e⁻ + Nb(OH) → Nb⁻ + OH", "note": "One determinant may give only part of the spin–orbit lowering of the free Nb⁻, so thresholds that produce it may be too high.", "ωB97M-V": 4.0, "PBE0-D3(BJ)": 4.09, "r²SCAN-D4": 4.18, "B2GP-PLYP-D3(BJ)": 4.1, "CCSD(T)": 3.93}, {"member": "e⁻ + Nb(OH)2 → Nb(OH)⁻ + OH", "ωB97M-V": 4.77, "PBE0-D3(BJ)": 4.82, "r²SCAN-D4": 4.86, "B2GP-PLYP-D3(BJ)": 5.0, "CCSD(T)": 4.81}, {"member": "e⁻ + Nb(OH)3 → Nb(OH)2⁻ + OH", "note": "The methods disagree on the spin of Nb(OH)3: the triplet is lower in PBE0-D3(BJ) and r²SCAN-D4, by up to 0.15 eV. The relaxed Nb(OH)3 is taken as the singlet in every method. In the reference determinant of CCSD(T), Nb(OH)2⁻ is a mixture of spins (⟨S²⟩ is 2.23, against 2.00 for a pure triplet), which makes CCSD(T) and B2GP-PLYP-D3(BJ) less sure.", "ωB97M-V": 4.11, "PBE0-D3(BJ)": 3.96, "r²SCAN-D4": 4.02, "B2GP-PLYP-D3(BJ)": 4.19, "CCSD(T)": 4.09}, {"member": "e⁻ + Nb(OH)4 → Nb(OH)3⁻ + OH", "note": "In the reference determinant of CCSD(T), Nb(OH)3⁻ is a mixture of spins (⟨S²⟩ is 0.91, against 0.75 for a pure doublet), which makes CCSD(T) and B2GP-PLYP-D3(BJ) less sure.", "ωB97M-V": 4.11, "PBE0-D3(BJ)": 4.09, "r²SCAN-D4": 4.17, "B2GP-PLYP-D3(BJ)": 4.22, "CCSD(T)": 3.98}], "agreement": {"margin": 0.05, "all methods": {"on_each_member's_sign": {"agree": 4, "disagree": 0}, "on_each_pair's_order": {"agree": 3, "disagree": 2, "too_close_to_tell": 1}}, "PBE0-D3(BJ) against ωB97M-V": {"on_each_member's_sign": {"agree": 4, "disagree": 0}, "on_each_pair's_order": {"agree": 3, "disagree": 1, "too_close_to_tell": 2}, "mean_difference": -0.0075, "mean_absolute_difference_as_percent_of_the_mean_size": 1.8, "mean_absolute_difference_in_changes_between_members_as_percent_of_their_mean_size": 34.2}, "r²SCAN-D4 against ωB97M-V": {"on_each_member's_sign": {"agree": 4, "disagree": 0}, "on_each_pair's_order": {"agree": 3, "disagree": 1, "too_close_to_tell": 2}, "mean_difference": 0.06, "mean_absolute_difference_as_percent_of_the_mean_size": 2.5, "mean_absolute_difference_in_changes_between_members_as_percent_of_their_mean_size": 36.4}, "B2GP-PLYP-D3(BJ) against ωB97M-V": {"on_each_member's_sign": {"agree": 4, "disagree": 0}, "on_each_pair's_order": {"agree": 5, "disagree": 0, "too_close_to_tell": 1}, "mean_difference": 0.13, "mean_absolute_difference_as_percent_of_the_mean_size": 3.1, "mean_absolute_difference_in_changes_between_members_as_percent_of_their_mean_size": 19.9}, "CCSD(T) against ωB97M-V": {"on_each_member's_sign": {"agree": 4, "disagree": 0}, "on_each_pair's_order": {"agree": 4, "disagree": 0, "too_close_to_tell": 2}, "mean_difference": -0.045, "mean_absolute_difference_as_percent_of_the_mean_size": 1.5, "mean_absolute_difference_in_changes_between_members_as_percent_of_their_mean_size": 24.2}}}]}